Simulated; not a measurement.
{"formula": "CaPdF6", "space_group": "R-3", "property": "vacancy", "of": {"defect": "Pd vacancy", "charge": 0}, "method": {"name": "r²SCAN supercell, relaxed in a fixed cell", "program": "dft", "known_error": "In 25 pure metals the vacancy's energy was 0.3 eV from the measured one on average and up to 1.1 eV off, and five vacancies other than O's in compounds with a gap were 0.2 to 1.1 eV too low; no alloy or metallic compound was checked, and of magnetic compounds only two oxides, whose O vacancies were 0.3 and 0.9 eV too high."}, "notes": ["Those differ slightly, which adds to the error of any difference between the runs, and can by itself fail a check.", "Only the neutral defect was calculated, though in a crystal with a gap a charged one may cost less.", "The remaining notes are on the crystal's structure and ground state.", "In our tests on compounds of Rh, Ir, Pd, Pt or Au with oxygen or a halogen, the gap in r²SCAN was typically 30 to 50% narrower than HSE06's, which may itself be too wide."], "values": {"formation_energy_with_its_atom_put_in_its_element_eV": null, "element_as": null, "change_of_net_moment_muB": null}, "structure": {"cell": {"a": 5.184, "c": 14.659}, "sites": [["Ca", "3a", 0, 0, 0], ["Pd", "3b", 0, 0, 0.5], ["F", "18f", 0.0373, 0.3653, 0.2432]], "relaxed_in": "r²SCAN", "starting_structure": "a measured one from the Crystallography Open Database"}, "ground_state": {"method": "r²SCAN", "program": "dft", "energy_above_hull_meV_per_atom": 0, "magnetic_order": "none"}, "notes_on_the_results": {"notes": ["Its energy isn't settled. Of the 27 atoms over 5.1 Å away, it moves 6 by more than the 0.5 Å that is allowed. The largest such move is F's 0.97 Å, so the supercell may be too small for it, or the crystal unstable. In a supercell of 64 atoms that repeats every 10.4 Å, the calculation gave 9.61 eV for the vacancy, against fcc Pd (space group Fm-3m, ferromagnetic in r²SCAN, unlike the real metal; the moments lower that metal by about 10 meV per Pd atom). A lone vacancy's energy in this crystal may be very different, so nothing here counts as a value. A learned potential (PET-OMat) gave DFT its first guess. Three further starting structures for DFT had a new bond between two of the vacancy's anions. Those gave no clearly lower form."]}, "run_times": {"this_property": ["The learned potential PET-OMat, relaxations of a supercell with a vacancy (63 atoms, 1 defect position): 2.6 min on 16 vCPUs (AMD EPYC).", "r²SCAN relaxation in a fixed cell, 11 runs (63 atoms, 2×2×2 k-mesh): from 35 s (6 steps) to 4.0 min (spin-polarised, 20 steps) on 16 vCPUs (AMD EPYC), summing to 19 min.", "r²SCAN single point, 18 runs (63 atoms, 2×2×2 k-mesh, spin-polarised): 23 to 93 s each on 16 vCPUs (AMD EPYC), summing to 12 min.", "r²SCAN single point, 3 runs: from 6 s (8 atoms, 4×4×4 k-mesh) to 35 s (63 atoms, 2×2×2 k-mesh) on 4 vCPUs (AMD EPYC), summing to 48 s.", "r²SCAN single point (63 atoms, 2×2×2 k-mesh, spin-polarised): 2.5 min on 16 vCPUs (AMD EPYC).", "r²SCAN single point, 2 runs (63 atoms): 44 s (25 k-points) and 48 s (2×2×2 k-mesh, spin-polarised) on 16 vCPUs (AMD EPYC).", "r²SCAN relaxation in a fixed cell (64 atoms, 2×2×2 k-mesh, 10 steps): 40 s on 16 vCPUs (AMD EPYC).", "Together these used 10 vCPU-hours.", "Its runs, timed or not, include those on the perfect crystal, but not any shared ones behind its element's energy."]}}